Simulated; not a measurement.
{"formula": "Sr(OH)2", "space_group": "Pnma", "property": "spin–orbit splittings at the band edges", "method": {"name": "r²SCAN with spin–orbit coupling", "program": "our DFT code", "known_error": "In our tests on 11 semiconductors with no atom heavier than tellurium, r²SCAN's split-off energies were typically 5% under the measured ones (in Carrier and Wei, arXiv:cond-mat/0403409), while its gaps are usually too narrow, and its spin splittings have had only one test against measurement (Sakano et al., arXiv:1205.3005)."}, "notes": ["The bands, and so the gap, were made self-consistent with spin–orbit coupling, with no atom moved.", "The crystal has an inversion, which with time reversal keeps every level twofold, so no band's spins are split.", "Coordinates of k are in the reciprocal axes of the conventional cell.", "The remaining notes are on the crystal's structure and ground state.", "The gap in r²SCAN is typically 20 to 30% too narrow, by our tests."], "structure": {"cell": {"a": 9.833, "b": 3.915, "c": 6.041}, "sites": [["Sr", "4c", 0.1602, 0.25, 0.102], ["O", "4c", 0.3737, 0.25, 0.8706], ["O", "4c", 0.3939, 0.25, 0.3473], ["H", "4c", 0.4093, 0.25, 0.1885], ["H", "4c", 0.4717, 0.25, 0.8718]], "relaxed_in": "r²SCAN", "starting_structure": "a calculated one from the Materials Project"}, "values": {"r²SCAN_gap_without_the_coupling_eV": 4.78, "r²SCAN_gap_with_the_coupling_eV": 4.78, "valence_top_at": "zone-boundary point k = (0, 0, 0.5)", "conduction_bottom_at": "Γ", "valence_spin_splitting_meV": 0, "valence_spin_splitting_coefficient_α_eV_Å": 0, "conduction_spin_splitting_meV": 0, "conduction_spin_splitting_coefficient_α_eV_Å": 0}, "ground_state": {"method": "r²SCAN", "program": "our DFT code", "energy_above_hull_meV_per_atom": 0, "magnetic_order": "none"}, "notes_on_the_results": {"notes": ["Without the coupling, neither edge is a threefold level that lies clear of the other bands, so no split-off energy is given.", "The remaining notes are on the crystal's structure and ground state.", "An estimate puts this formula's other structure higher. It rests on a stored DFT result in ABINIT's r²SCAN, shifted by a fit to the scale of our DFT code's r²SCAN. Only the shift depends on a structure that a learned potential relaxed."]}, "run_times": {"this_property": ["Our DFT code, r²SCAN+SOC single point with band energies (20 atoms, 40 k-points, with a search for the band edges over many further k-points): 9 s on 16 vCPUs (AMD EPYC)."]}}